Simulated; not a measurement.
{"formula": "Hf3CuZn2", "space_group": "P4/mmm", "property": "orbital make-up of the electronic states", "method": {"name": "r²SCAN, with Löwdin's projections of the states", "program": "our DFT code", "known_error": "In our tests on 61 crystals, our DFT code and VASP agreed within 0.05 eV on a centre and 1 point on a share nine times in ten, but another choice of orbitals often changes a share by 10 to 60% of itself, and typically moves a centre by 0.1 eV, or by 0.3 for an early metal's d and 0.7 for a metal's p."}, "notes": ["Our DFT code projects the states on free atoms' orbitals, made orthogonal by Löwdin's method, and our own script averages over energy, so counts and shares are approximate.", "A shell's centre is the mean energy of the middle 80% of its filled states, over all its element's atoms, and its marks are the means around their 10% and 90% points. Its count includes its share of the bonds, so a formally empty shell has one too.", "In our tests against measurement (in arXiv:1505.05245 and arXiv:2007.11150), r²SCAN put the d states of Zn and Cd 1.6 to 3.2 eV too high.", "Energies are from the Fermi level, and states are counted down to −12 eV, or −17 for Hf 5d and Zn 3d. A shell may have gaps between its marks, so its centre is a mean and needn't be a level. Weight in a distant band can pull a mark far out, and the centre too.", "Densities of states are of both spins, and are converged to about 5%, except beside narrow peaks and in dips. Those at the Fermi level are averaged over about 0.1 eV, so beside a steep edge they take in its tail.", "The rest of the states lies in shells that aren't named, such as most elements' outer s, or in no orbital, as between the atoms. Most metals' empty p shells aren't projected on, so their neighbours' counts and shares take in part of that weight.", "These states are calculated without spin–orbit coupling, which would split Hf 5d."], "caution": "The crystal's structure or ground state is in some doubt; see the notes after the results.", "values": {"filled_shells": {"Hf 5d": {"electrons_per_atom": 3.4, "centre_eV": -2.02, "lower_mark_eV": -5.2, "upper_mark_eV": -0.3}, "Cu 3d": {"electrons_per_atom": 9.6, "centre_eV": -3.44, "lower_mark_eV": -4.0, "upper_mark_eV": -2.5}, "Zn 3d": {"electrons_per_atom": 9.9, "centre_eV": -7.4, "lower_mark_eV": -7.6, "upper_mark_eV": -7.2}}, "states_at_the_fermi_level_per_eV_per_atom": 0.78, "mean_states_per_eV_per_atom_in_ranges_from_the_fermi_level": {"−1.5 to 0 eV": 0.71, "−0.3 to 0 eV": 0.83, "0 to 0.3 eV": 0.52, "0 to 1.5 eV": 0.59}, "shares_at_the_fermi_level_percent": {"Hf 5d": 79, "Cu 3d": 7, "Zn 3d": 1, "the rest": 13}, "states_at_the_fermi_level_per_eV_per_atom_of_its_element": {"Hf 5d": 1.23, "Cu 3d": 0.31, "Zn 3d": 0.017}}, "structure": {"cell": {"a": 3.269, "c": 9.752}, "sites": [["Hf", "1a", 0, 0, 0], ["Hf", "2g", 0, 0, 0.3387], ["Cu", "1d", 0.5, 0.5, 0.5], ["Zn", "2h", 0.5, 0.5, 0.1689]], "relaxed_in": "r²SCAN", "starting_structure": "a calculated one from the Alexandria database"}, "ground_state": {"method": "r²SCAN", "program": "our DFT code", "energy_above_hull_meV_per_atom": 54, "magnetic_order": "ferromagnetic", "kind_of_order_is_decided_in_this_method": false}, "notes_on_the_results": {"notes": ["Within 1.5 eV of the Fermi level the density of states, per eV and atom and averaged over about 0.1 eV, is highest (0.99) at −0.45 eV. It stays above half of that from −0.97 to +0.18 eV. Within 1.5 eV of the Fermi level it is lowest (0.29) at +0.40 eV.", "The remaining notes are on the crystal's structure and ground state.", "The magnetic order is undecided, since the lowest states are too close to rank with confidence. DFT often gives a metal weak moments that the real one lacks, so this one's may not be real."]}, "run_times": {"this_property": ["Our DFT code, r²SCAN single point with density of states (6 atoms, 484 k-points, 2,800-point k-mesh for the density of states, spin-polarised): 36 s on 16 vCPUs (AMD EPYC)."]}}